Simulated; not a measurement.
{"formula": "Al2TeSe2", "space_group": "I4_1md", "property": "large polarons", "method": {"name": "r²SCAN+rVV10, by Fröhlich's model and Feynman's solution of it, from the band masses, the Born charges and the vibrations at Γ, with the response to a field in r²SCAN", "program": "dft", "known_error": "In our tests on six simple semiconductors and halides, the electrons' coupling lay within 20% of the value that follows from measurements in five (listed by Devreese, arXiv:cond-mat/0004497) and was half of it in CuCl (whose measured phonon we took from memory), and holes, edges of d or f bands and compounds of Pb, Bi or Po weren't tested."}, "notes": ["Spin–orbit coupling is left out. Where an edge is made of the levels of Te or Se, other than s levels, it can change that carrier's mass severalfold, and the other values change with the mass.", "Masses are in electron masses, at the polar phonons' energy from each band edge, and α is the Fröhlich coupling. The model leaves out short-range forces, which can trap a carrier whatever its α.", "Here k is in the reciprocal vectors of the cell that is given.", "The remaining notes are on the crystal's structure and ground state.", "The gap in r²SCAN+rVV10 is typically 20 to 30% too narrow, by our tests.", "With spin–orbit coupling a gap in r²SCAN+rVV10 is usually too narrow, so it needn't be nearer the real one than the gap without."], "caution": "Some of these results are doubtful; see the notes after them.", "structure": {"cell": {"a": 7.27, "c": 10.669}, "sites": [["Al", "8b", 0, 0.2213, 0], ["Te", "4a", 0, 0, 0.6017], ["Se", "8b", 0, 0.25, 0.2249]], "relaxed_in": "r²SCAN+rVV10", "starting_structure": "a calculated one, made by putting other elements into a structure from the Materials Project or the Crystallography Open Database and relaxing it with the learned potential PET-OMat"}, "values": {"electron_frohlich_coupling": 0.667, "electron_polaron_binding_meV": 25, "electron_polaron_mass_m_e": 0.46, "hole_frohlich_coupling": null, "hole_polaron_binding_meV": null, "hole_polaron_mass_m_e": null, "mean_longitudinal_polar_phonon_meV": 37}, "ground_state": {"method": "r²SCAN+rVV10", "program": "dft", "energy_above_hull_meV_per_atom": 0, "magnetic_order": "none"}, "notes_on_the_results": {"notes": ["ε∞ is 5.48 and ε₀ is 7.66, and 1/ε∞ − 1/ε₀, as a mean over directions, is 0.0517. The longitudinal polar modes that screen most lie between 15 and 49 meV. One mean stands for them only roughly.", "Electrons, at the zone-boundary point k = (0.5, 0, 0.5): the conductivity mass is 0.41, and α uses ⟨√m⟩² = 0.42. Summed over the polar modes, α is 0.67, and with a mean phonon of 37 meV the length √(ħ/2mω) is 15.8 Å. The polaron is bound by 24.6 meV, and its mass is 0.46. Another valley at Γ, 0.10 eV further from the gap, is left out.", "Holes, at a point near k = (0.33, 0.33, 0): the conductivity mass is 1.9, and α uses ⟨√m⟩² = 2.2. Summed over the polar modes, α is 1.53, and with a mean phonon of 37 meV the length √(ħ/2mω) is 6.9 Å. The polaron is bound by 57.1 meV, and its mass is 2.7. With the band's anisotropy, the coupling is taken to add to the polaron's mass as α = 1.87 would in a round band. By direction and band, the masses run from about 0.90 to 3.9 or more, so one mass stands for them only roughly. None of these numbers for the holes counts as a value, since in r²SCAN+rVV10 another valley at a point near k = (0.01, 0, 0), or a flat stretch of the band, lies within 0.05 eV of their edge, and the model leaves that out."]}, "run_times": {"this_property": ["r²SCAN+rVV10 finite-difference Γ-point phonons with their ground state (10 atoms, 75 k-points): 52 s on 16 vCPUs (Intel Xeon).", "r²SCAN DFPT permittivity and Born charges with their ground state (10 atoms, 75 k-points, further k-points of its own for the field's response): 16 s on 16 vCPUs (AMD EPYC).", "r²SCAN+rVV10 single point with band energies, 2 runs (10 atoms, 75 k-points): 10 s (bands at 92 k-points) and 13 s (bands at 105 k-points) on 16 vCPUs (AMD EPYC).", "r²SCAN+rVV10 single point with band energies, 3 runs (10 atoms, 75 k-points): from 12 s (bands at 1 k-point) to 19 s (bands at 3 k-points) on 4 vCPUs (Intel Xeon), summing to 46 s.", "Together these used 27 vCPU-minutes."]}}